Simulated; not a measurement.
{"formula": "Mo5B2As", "space_group": "I4/mcm", "property": "Bader charges", "method": {"name": "r²SCAN, with Bader's analysis of the density", "program": "our DFT code", "known_error": "In our tests on over 100 crystals, our DFT code's and VASP's mean charges of an element differed by 0.01 e in the median, and by about 0.3 e at most, in perchlorates, where our DFT code's match a calculation with all the electrons."}, "notes": ["A Bader charge is not an oxidation state: in a salt it's usually smaller, and in an alloy it also counts how the atoms share the space.", "Our own script averages the atoms' charges, and gives any maximum of the density on a bond between two like atoms of a non-metal or metalloid to those atoms.", "Electrons between the atoms, as in an electride, count as an atom's unless the density has a maximum there."], "structure": {"cell": {"a": 6.057, "c": 11.187}, "sites": [["Mo", "4c", 0, 0, 0], ["Mo", "16l", 0.1615, 0.6615, 0.1366], ["B", "8h", 0.3775, 0.8775, 0], ["As", "4a", 0, 0, 0.25]], "relaxed_in": "r²SCAN", "starting_structure": "a calculated one from the Alexandria database"}, "values": {"mean_charges_e": {"Mo": 0.58, "B": -0.93, "As": -1.04}, "mean_basin_volumes_Å3": {"Mo": 13.7, "B": 9.0, "As": 16.1}}, "ground_state": {"method": "r²SCAN", "program": "our DFT code", "energy_above_hull_meV_per_atom": 53, "magnetic_order": "none"}, "run_times": {"this_property": ["Our DFT code, r²SCAN single point with Bader charges (16 atoms, 432 k-points): 34 s on 4 vCPUs (AMD EPYC)."]}}